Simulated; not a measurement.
{"formula": "ZrRhPdAl", "space_group": "I-4m2", "property": "Bader charges", "method": {"name": "r²SCAN, with Bader's analysis of the density", "program": "our DFT code", "known_error": "In our tests on over 100 crystals, our DFT code's and VASP's mean charges of an element differed by 0.01 e in the median, and by about 0.3 e at most, in perchlorates, where our DFT code's match a calculation with all the electrons."}, "notes": ["A Bader charge is not an oxidation state: in a salt it's usually smaller, and in an alloy it also counts how the atoms share the space.", "Our own script averages the atoms' charges, and gives any maximum of the density on a bond between two like atoms of a non-metal or metalloid to those atoms.", "Electrons between the atoms, as in an electride, count as an atom's unless the density has a maximum there."], "structure": {"cell": {"a": 4.175, "c": 7.333}, "sites": [["Zr", "2a", 0, 0, 0], ["Rh", "2c", 0, 0.5, 0.25], ["Pd", "2d", 0, 0.5, 0.75], ["Al", "2b", 0, 0, 0.5]], "relaxed_in": "r²SCAN", "starting_structure": "a calculated one from the Alexandria database"}, "values": {"mean_charges_e": {"Zr": 1.65, "Rh": -1.55, "Pd": -1.25, "Al": 1.15}, "mean_basin_volumes_Å3": {"Zr": 12.7, "Rh": 21.4, "Pd": 19.9, "Al": 9.9}}, "ground_state": {"method": "r²SCAN", "program": "our DFT code", "energy_above_hull_meV_per_atom": 58, "magnetic_order": "none"}, "run_times": {"this_property": ["Our DFT code, r²SCAN single point with Bader charges (4 atoms, 3,456 k-points): 13 s on 4 vCPUs (AMD EPYC)."]}}